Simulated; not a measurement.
{"formula": "Li3VO4·6H2O", "space_group": "R3", "property": "Seebeck coefficient against doping and temperature", "of": {"carriers": "holes"}, "method": {"name": "Boltzmann equation at a constant relaxation time, on HSE06's bands with spin–orbit coupling, as our own script fitted them to its levels and r²SCAN's", "program": "The DFT code and BoltzTraP2 26.3.1", "known_error": "In our only tests with gaps over 1 eV in r²SCAN, on three oxides and TiCoSb, whose gaps reach 2.2 eV, it fell short of all 14 measured coefficients, typically by a third."}, "notes": ["BoltzTraP2 interpolated the bands from 32 k-points that symmetry leaves distinct, and misses further points near the edges by about 2 meV.", "Each mass is that of one parabolic band with as many holes and the same conductivity or Seebeck coefficient.", "The values without an axis are for grains of all orientations side by side.", "While one sign of carrier conducts, the coefficient depends on how the relaxation time changes with energy, and not on its length. The second set of values has scattering in proportion to the density of states, which in doped crystals missed measurements by more, nearly always falling short, and sometimes had the wrong sign.", "Doping only moves the Fermi level in the static crystal's bands, which is crude at 10²¹ per cm³. Phonon drag and polarons are left out, and whether the crystal can be so doped or so heated isn't calculated.", "The remaining notes are on the crystal's structure and ground state.", "In a chromate or an alkali metal's vanadate, the gap in r²SCAN can be too wide, as four were by 15 to 23% in our tests."], "caution": "Some of these results are doubtful; see the notes after them.", "structure": {"cell": {"a": 9.581, "c": 8.663}, "sites": [["Li", "9b", 0.0385, 0.8146, 0], ["V", "3a", 0, 0, 0.564], ["O", "3a", 0, 0, 0.3662], ["O", "9b", 0.0102, 0.7609, 0.2242], ["O", "9b", 0.1646, 0.4624, 0.6022], ["O", "9b", 0.1822, 0.0344, 0.6323], ["H", "9b", 0.0017, 0.8491, 0.2767], ["H", "9b", 0.0854, 0.3462, 0.618], ["H", "9b", 0.1191, 0.781, 0.2553], ["H", "9b", 0.1726, 0.4724, 0.4873]], "relaxed_in": "r²SCAN", "starting_structure": "a calculated one from the Materials Project"}, "values": {"net_doping_per_cm3": [1e+18, 1e+19, 1e+20, 1e+21], "seebeck_coefficient_microvolt_per_K": {"300 K": [833, 635, 436, 238], "600 K": [870, 672, 473, 273], "900 K": [879, 680, 482, 281]}, "seebeck_coefficient_with_scattering_by_density_of_states_microvolt_per_K": {"300 K": [830, 632, 434, 238], "600 K": [878, 680, 481, 282], "900 K": [887, 688, 490, 290]}, "seebeck_coefficient_by_axis_microvolt_per_K": {"a": {"300 K": [826, 628, 429, 230], "600 K": [861, 662, 464, 264], "900 K": [871, 672, 474, 273]}, "c": {"300 K": [847, 649, 450, 252], "600 K": [886, 688, 489, 290], "900 K": [892, 693, 494, 294]}}, "conductivity_over_relaxation_time_1e18_per_ohm_m_s": {"300 K": [0.001, 0.01, 0.1, 0.95], "600 K": [0.00063, 0.0063, 0.063, 0.61], "900 K": [0.00047, 0.0047, 0.047, 0.45]}, "conductivity_over_relaxation_time_by_axis_1e18_per_ohm_m_s": {"a": {"300 K": [0.001, 0.01, 0.1, 0.95], "600 K": [0.0006, 0.006, 0.06, 0.57], "900 K": [0.00043, 0.0043, 0.043, 0.41]}, "c": {"300 K": [0.00098, 0.0098, 0.098, 0.94], "600 K": [0.0007, 0.007, 0.07, 0.68], "900 K": [0.00056, 0.0056, 0.055, 0.54]}}, "fermi_level_below_the_valence_band_top_eV": {"300 K": [-0.21, -0.15, -0.09, -0.03], "600 K": [-0.46, -0.34, -0.22, -0.1], "900 K": [-0.72, -0.54, -0.36, -0.18]}, "conductivity_mass_in_electron_masses": {"300 K": [28, 28, 28, 30], "600 K": [44, 44, 45, 46], "900 K": [60, 60, 60, 62]}, "seebeck_mass_in_electron_masses": {"300 K": [14, 14, 14, 13], "600 K": [9.2, 9.2, 9.2, 8.8], "900 K": [6.6, 6.6, 6.6, 6.3]}, "highest_power_factor_over_relaxation_time_1e10_W_per_m_K2_s": {"300 K": 5.3, "600 K": 4.6, "900 K": 3.6}, "doping_at_that_power_factor_per_cm3": {"300 K": 1e+21, "600 K": 1e+21, "900 K": 1e+21}, "seebeck_coefficient_at_that_power_factor_microvolt_per_K": {"300 K": 238, "600 K": 273, "900 K": 281}, "gap_of_these_bands_eV": 5.77}, "ground_state": {"method": "r²SCAN", "program": "dft", "energy_above_hull_meV_per_atom": 5, "magnetic_order": "none"}, "notes_on_the_results": {"notes": ["The holes are so heavy that they may hop rather than move in bands, which the calculation assumes.", "The bands are r²SCAN's, corrected by a fit to HSE06's own levels at 36 k-points. Near the edges the fit misses a point that is left out of it by about 1 meV, on average.", "The bands have a gap of 5.77 eV, against a gap of 4.52 eV in r²SCAN with spin–orbit coupling.", "Within 0.3 eV of their top, the valence bands have maxima at the zone-boundary point k = (0.5, 0, 0.5) (one valley, in one spin–orbit branch), at the zone-boundary point k = (0.5, 0, 0.5) (3 valleys, in one spin–orbit branch) and at the zone-boundary point k = (0, 1, 0.5) (one valley, shared by 2 bands, 0.04 eV lower). Here k is in the reciprocal axes of the conventional cell. Valleys with a barrier of under 15 meV between them count as one. Where the coupling parts the spins, a valley that is named for a point may lie beside it.", "The highest power factor is sought among the dopings of 10¹⁷ to 10²¹ per cm³ that give the coefficient the carriers' own sign, and leave the Fermi level within 0.5 eV of the gap. At 300, 600 and 900 K it is still rising at one of those limits."]}, "run_times": {"this_property": ["r²SCAN+SOC single point with band energies, 4 runs (26 atoms, 54 k-points): from 14 s (bands at 6 k-points) to 30 s (bands at 40 k-points) on 16 vCPUs (Intel Xeon), summing to 84 s.", "Gaussian-process model of a hybrid's correction to the bands, 3 runs: 1 to 2 s each on 4 vCPUs (AMD EPYC), summing to 5 s.", "HSE06+SOC single point with band energies, 2 runs (26 atoms, 3×3×3 k-mesh, light settings): 4.0 min (bands at 18 k-points) and 4.8 min (bands at 12 k-points) on 16 vCPUs.", "BoltzTraP2, band interpolation and Boltzmann transport (26 atoms, 16 bands, 32 irreducible k-points): 5 s on 4 vCPUs (AMD EPYC).", "BoltzTraP2, band interpolation and search for valleys (26 atoms, 16 bands, 32 irreducible k-points): 3 s on 4 vCPUs (AMD EPYC).", "Together these used 2.7 vCPU-hours."]}}